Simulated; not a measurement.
{"formula": "HgCr2S4", "space_group": "Fd-3m", "property": "phonon spectrum", "method": {"name": "harmonic phonons by finite displacements in r²SCAN", "program": "The DFT code for the forces and phonopy 4.13 for the interpolation, with our own scripts for the force constants and sums", "known_error": "In our tests of r²SCAN on magnetic insulators, mostly with a U, the highest optical frequency at Γ, without any longitudinal shift, was typically 1% from the measured one and at worst 35% (17 crystals), and the entropy, which lacks the spins' part, up to 22% too low (4)."}, "notes": ["The force constants are from frozen waves at 3 distinct wavevectors, on a superlattice that is at least 14 Å across.", "The LO–TO splitting is from Born charges and ε∞ found by perturbation theory with PBEsol+U, on the crystal as relaxed in PBEsol+U, with a U of 2.8 eV on Cr, so the longitudinal modes and the highest frequency are less sure than the rest.", "The sums over the modes are given whether or not the crystal survives to each temperature, and leave out anharmonicity, thermal expansion and the spins' part.", "An instability between the calculated wavevectors could be missed, as could a weak one to a uniform strain.", "The Debye temperature is that of a Debye spectrum with the same mean frequency, and can lie far from the usual one, which rests on the sound waves.", "The dispersion's lines are in the reciprocal axes of the conventional cell, and run from Γ up to the wave that doubles the primitive cell. A point with * is interpolated, which is least sure for the lowest branches, and can make a real mode imaginary. At ζ = 0 the longitudinal modes have their shift for that direction.", "The values leave out spin–orbit coupling.", "The remaining notes are on the crystal's structure and ground state.", "r²SCAN can choose the wrong magnetic order, or give one to a crystal that really has none."], "caution": "The crystal's structure or ground state is in some doubt; see the notes after the results.", "values": {"has_imaginary_modes": false, "highest_frequency_cm-1": 384, "optical_frequencies_at_gamma_cm-1": [64, 64, 64, 73, 73, 73, 132, 132, 132, 207, 207, 234, 234, 234, 234, 234, 234, 252, 252, 267, 267, 267, 293, 293, 296, 296, 296, 303, 318, 318, 318, 331, 331, 331, 358, 358, 358, 375, 382], "frequencies_at_zone_boundary_cm-1": {"L": [46, 46, 54, 54, 61, 69, 90, 90, 121, 154, 154, 167, 174, 174, 176, 218, 218, 249, 252, 252, 261, 269, 269, 276, 276, 285, 291, 291, 293, 293, 314, 314, 314, 323, 333, 333, 345, 345, 353, 361, 374, 384], "X": [50, 50, 57, 57, 67, 67, 108, 108, 160, 160, 162, 162, 168, 168, 171, 171, 231, 231, 253, 253, 273, 273, 274, 274, 277, 277, 289, 289, 298, 298, 314, 314, 328, 328, 328, 328, 349, 349, 355, 355, 366, 366]}, "dispersion_cm-1": {"(ζ, 0, 0)": {"ζ = 0": [0, 0, 0, 64, 64, 64, 73, 73, 78, 132, 132, 132, 207, 207, 234, 234, 234, 234, 234, 236, 252, 252, 267, 267, 267, 293, 293, 296, 296, 296, 303, 318, 318, 331, 331, 331, 332, 358, 358, 365, 375, 382], "ζ = 1/2*": [39, 39, 59, 59, 60, 64, 91, 91, 100, 137, 137, 144, 192, 195, 205, 205, 233, 244, 253, 256, 256, 256, 261, 275, 275, 288, 290, 294, 294, 294, 306, 317, 317, 330, 330, 333, 345, 355, 355, 360, 368, 380], "ζ = 1": [50, 50, 57, 57, 67, 67, 108, 108, 160, 160, 162, 162, 168, 168, 171, 171, 231, 231, 253, 253, 273, 273, 274, 274, 277, 277, 289, 289, 298, 298, 314, 314, 328, 328, 328, 328, 349, 349, 355, 355, 366, 366]}, "(ζ, ζ, 0)": {"ζ = 0": [0, 0, 0, 64, 64, 64, 73, 73, 78, 132, 132, 132, 207, 207, 234, 234, 234, 234, 234, 236, 252, 252, 267, 267, 267, 293, 293, 296, 296, 296, 303, 318, 318, 331, 331, 331, 332, 358, 358, 365, 375, 382], "ζ = 1/2*": [43, 51, 55, 59, 62, 64, 90, 109, 129, 133, 139, 164, 165, 188, 207, 210, 213, 240, 250, 253, 259, 268, 272, 274, 283, 285, 286, 290, 294, 297, 311, 313, 317, 329, 336, 338, 339, 341, 355, 367, 367, 380], "ζ = 1": [50, 50, 57, 57, 67, 67, 108, 108, 160, 160, 162, 162, 168, 168, 171, 171, 231, 231, 253, 253, 273, 273, 274, 274, 277, 277, 289, 289, 298, 298, 314, 314, 328, 328, 328, 328, 349, 349, 355, 355, 366, 366]}, "(ζ, ζ, ζ)": {"ζ = 0": [0, 0, 0, 64, 64, 64, 73, 73, 78, 132, 132, 132, 207, 207, 234, 234, 234, 234, 234, 236, 252, 252, 267, 267, 267, 293, 293, 296, 296, 296, 303, 318, 318, 331, 331, 331, 332, 358, 358, 365, 375, 382], "ζ = 1/4*": [31, 31, 57, 60, 60, 65, 82, 82, 105, 127, 141, 141, 193, 193, 220, 220, 220, 241, 250, 250, 258, 258, 266, 276, 276, 289, 289, 291, 295, 295, 301, 316, 316, 331, 332, 332, 344, 353, 353, 366, 372, 383], "ζ = 1/2": [46, 46, 54, 54, 61, 69, 90, 90, 121, 154, 154, 167, 174, 174, 176, 218, 218, 249, 252, 252, 261, 269, 269, 276, 276, 285, 291, 291, 293, 293, 314, 314, 314, 323, 333, 333, 345, 345, 353, 361, 374, 384]}}, "density_of_states": {"bin_width_cm-1": 20, "percent_of_modes": [0, 1, 8, 5, 3, 2, 3, 5, 4, 4, 4, 3, 7, 10, 13, 6, 9, 6, 6, 1]}, "mean_frequency_cm-1": 231, "mean_frequency_by_element_cm-1": {"Hg": 68, "Cr": 234, "S": 271}, "debye_temperature_of_the_mean_frequency_K": 444, "widest_gap_cm-1": 0, "zero_point_energy_meV_per_atom": 43.0, "vibrational_free_energy_meV_per_atom": {"50 K": 43, "100 K": 40, "200 K": 25, "298 K": 1, "600 K": -113, "1000 K": -323}, "vibrational_entropy_J_per_K_mol_atoms": {"50 K": 3.0, "100 K": 8.3, "200 K": 19.2, "298 K": 27.5, "600 K": 43.9, "1000 K": 56.4}, "isochoric_heat_capacity_J_per_K_mol_atoms": {"50 K": 4.8, "100 K": 11.4, "200 K": 19.4, "298 K": 22.2, "600 K": 24.2, "1000 K": 24.7}, "isochoric_specific_heat_at_298_K_J_per_g_K": 0.358, "mean_on_site_force_constant_N_per_m": {"Hg": 79, "Cr": 189, "S": 150}, "rms_displacement_along_one_axis_at_298_K_Å": {"Hg": 0.108, "Cr": 0.078, "S": 0.083}, "rms_displacement_along_one_axis_at_0_K_Å": {"Hg": 0.038, "Cr": 0.041, "S": 0.048}}, "measured": ["Measured: Debye temperature 240 K (calorimetric, low-temperature specific heat)."], "structure": {"origin_choice": 2, "cell": {"a": 10.295}, "sites": [["Hg", "8a", 0.125, 0.125, 0.125], ["Cr", "16d", 0.5, 0.5, 0.5], ["S", "32e", 0.2658, 0.2658, 0.2658]], "relaxed_in": "r²SCAN", "starting_structure": "a calculated one from the Materials Project"}, "ground_state": {"method": "r²SCAN", "program": "dft", "energy_above_hull_meV_per_atom": 0, "magnetic_order": "ferromagnetic"}, "notes_on_the_results": {"notes": ["The optical frequencies at Γ are without the shift of the longitudinal modes, which takes none above the highest.", "The zone's boundary is listed only where a wave doubles the cell. The softest mode there has 75% of its kinetic energy on Hg, 14% on S and 11% on Cr, and moves the atoms mostly across the wavevector. Hg moves furthest.", "The spectrum has no gap wider than 6 cm⁻¹.", "The forces are those of its calculated ferromagnetic order at 0 K.", "The remaining notes are on the crystal's structure and ground state.", "The gap depends on the magnetic order: on the k-points of the final runs in r²SCAN, an order with opposed spins at +12.2 meV per Cr has a gap about 0.8 eV wider than the given order's.", "Without a U, the gap in r²SCAN of a compound with moments on an open d shell can be several times too narrow."]}, "run_times": {"this_property": ["r²SCAN single point (14 atoms, 6×6×6 k-mesh, spin-polarised): 33 s on 4 vCPUs (Intel Xeon).", "r²SCAN single point, 14 runs (spin-polarised): from 31 s (14 atoms, 6×6×6 k-mesh) to 4.8 min (28 atoms, 108 k-points) on 16 vCPUs, summing to 28 min.", "PBEsol+U single point, 14 runs (14 atoms, spin-polarised): from 6 s (3×3×3 k-mesh, light settings) to 30 s (4×4×4 k-mesh) on 4 vCPUs (Intel Xeon), summing to 3.3 min.", "PBEsol+U search for the lowest filling of the orbitals, 2 runs (14 atoms, 2×2×2 k-mesh, spin-polarised, light settings): 5 s each on 4 vCPUs (Intel Xeon).", "PBEsol+U relaxation (14 atoms, 4×4×4 k-mesh, spin-polarised, 5 steps): 17 s on 4 vCPUs (Intel Xeon).", "PBEsol+U single point with band energies, 2 runs (14 atoms, 5×5×5 k-mesh, spin-polarised): 8 s (bands at 2 k-points) and 18 s (bands at 33 k-points) on 4 vCPUs (Intel Xeon).", "PBEsol+U DFPT permittivity and Born charges with their ground state (14 atoms, 5×5×5 k-mesh, 10×10×10 k-mesh for the field's response in a reduced basis, spin-polarised): 2.9 min on 16 vCPUs (Intel Xeon).", "PBEsol+U DFPT permittivity and Born charges with their ground state (14 atoms, 8×8×8 k-mesh, 12×12×12 k-mesh for the field's response in a reduced basis, spin-polarised): 2.3 min on 32 vCPUs (AMD EPYC).", "phonopy, phonon spectrum and thermal properties from given force constants (14 atoms): 3 s on 4 vCPUs (AMD EPYC).", "phonopy, phonon density of states from given force constants (14 atoms): 2 s on 4 vCPUs (AMD EPYC).", "phonopy, phonon dispersion from given force constants (14 atoms): 1 s on 4 vCPUs (AMD EPYC).", "Together these used 9.9 vCPU-hours."]}}